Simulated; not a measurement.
{"formula": "NdN", "space_group": "Fm-3m", "property": "surface energy and band edges", "of": {"face": "(2 1 0)", "termination": "half a plane of NdN, with NdN at 1.15 Å beneath it as cut"}, "method": {"name": "r²SCAN on a slab", "program": "our DFT code", "known_error": "In our r²SCAN tests on ten faces, ionisation energies were 0.8 eV too low on average and up to 1.7 (MgO and ZnO), and seven faces' affinities 0.4 eV off on average and up to 1.2; the surface energy is untested."}, "notes": ["The band edges given are the crystal's own.", "The surface stress is rough: in our test on one face of a metal, it went from 0.8 to 1.9 N/m with the mesh and the thickness.", "The cut leaves half of one plane on each side, and a face that ends in a whole plane can have very different values.", "The cut breaks 20.2 Nd–N (2.58 Å) bonds per nm², for the two new faces together.", "The band edges leave out the 4f levels of Nd, which may really lie in the gap and set the ionisation energy or the affinity.", "The slab is bare and stoichiometric. A learned potential (PET-OMat) chose its cut and starting positions, from which r²SCAN relaxed it, with its middle held. A reconstruction may have been missed.", "The remaining notes are on the crystal's structure and ground state.", "Nd is calculated as trivalent, with its 4f electrons held in the core, so their moment and levels are left out. Its PAW file is pslibrary's, regenerated with an added f projector that was set by agreement with VASP."], "caution": "Some of these results are doubtful; see the notes after them.", "values": {"surface_energy_J_per_m2": 1.38, "ionisation_energy_eV": 3.01, "electron_affinity_eV": 2.89, "work_function_eV": 2.79, "gap_at_face_eV": 0.0, "tensile_surface_stress_averaged_over_directions_N_per_m": 1.1, "outer_atoms_move_out_from_slab_middle_A": {"Nd": -0.06, "N": -0.2}}, "structure": {"cell": {"a": 5.156}, "sites": [["Nd", "4a", 0, 0, 0], ["N", "4b", 0.5, 0.5, 0.5]], "relaxed_in": "r²SCAN", "starting_structure": "a measured one from the Crystallography Open Database", "slab": {"atoms": 76, "thickness_A": 21.9, "surface_cell": {"a": 5.16, "b": 11.53, "gamma": 90.0}}}, "ground_state": {"method": "r²SCAN", "program": "our DFT code", "energy_above_hull_meV_per_atom": 0, "magnetic_order_without_4f_moments": "none"}, "notes_on_the_results": {"notes": ["The face has states of its own at the Fermi level. Moments or a larger reconstruction could open a gap and lower the energy.", "A calculation of the band edges in HSE06 failed.", "Another cut of this face gives 1.27 J/m².", "The remaining notes are on the crystal's structure and ground state.", "In r²SCAN, a gap as narrow as this crystal's is often half the real one, or less."]}, "run_times": {"this_property": ["The learned potential PET-OMat, first guess at the structure, which DFT may not use (2 atoms): 10 s on 4 vCPUs (AMD EPYC).", "The learned potential PET-OMat, screening and relaxations of candidate slabs, 3 runs (at most 128 atoms): from 27 s (1 face) to 32 s (7 faces) on 16 vCPUs, summing to 88 s.", "Our DFT code, r²SCAN relaxation in a fixed cell (12 atoms, 49 k-points, cell with vacuum, 4 steps): 14 s on 4 vCPUs (AMD EPYC).", "Our DFT code, r²SCAN relaxation in a fixed cell, 8 runs (cell with vacuum): from 12 s (16 atoms, 49 k-points, 4 steps) to 81 s (76 atoms, 28 k-points, 2 steps) on 16 vCPUs, summing to 5.7 min.", "Our DFT code, r²SCAN single point, 8 runs: from 6 s (2 atoms, 1,080 k-points) to 28 s (28 atoms, 16 k-points, cell with vacuum) on 4 vCPUs (AMD EPYC), summing to 1.7 min.", "Our DFT code, r²SCAN single point, 9 runs: from 17 s (56 atoms, 8 k-points, cell with vacuum) to 2.0 min (76 atoms, 55 k-points, cell with vacuum) on 16 vCPUs (AMD EPYC), summing to 5.6 min.", "Our DFT code, r²SCAN single point with band energies, 4 runs (cell with vacuum): from 10 s (16 atoms, 64 k-points, bands at 23 k-points) to 2.8 min (76 atoms, 55 k-points, bands at 18 k-points) on 16 vCPUs (AMD EPYC), summing to 4.5 min.", "Our DFT code, r²SCAN single point with band energies, 2 runs (2 atoms, bands at 1 k-point): 4 s (432 k-points) and 5 s (8×8×8 k-mesh) on 4 vCPUs (AMD EPYC).", "Our DFT code, HSE06 single point with band energies, 2 runs (2 atoms, 432 k-points): 11 s (bands at 1 k-point) and 25 s (bands at 4 k-points) on 16 vCPUs (AMD EPYC).", "Our DFT code, HSE06 single point, 3 runs (cell with vacuum): from 29 s (12 atoms, 25 k-points) to 20 min (40 atoms, 9 k-points) on 16 vCPUs (AMD EPYC), summing to 29 min.", "Our DFT code, HSE06 single point, unfinished (56 atoms, 8 k-points, cell with vacuum): 5.0 h on 16 vCPUs (AMD EPYC).", "Together these used 93 vCPU-hours.", "These runs were for 4 cuts of its faces together."]}}